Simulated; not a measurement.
{"formula": "BaN2F", "space_group": "Pmmn", "property": "band gap", "method": {"name": "HSE06, without phonons or spin–orbit coupling", "program": "dft", "known_error": "We have no test on such magnets, and in our tests on 44 magnetic insulators of 3d metals HSE06 missed the measured gap by 0.7 eV on average."}, "notes": ["The least direct gap is taken within one spin.", "Coordinates of k are in the reciprocal axes of the conventional cell.", "The remaining notes are on the crystal's structure and ground state.", "r²SCAN can give a metal moments that are too large, or that the real one lacks, and can choose the wrong order."], "caution": "The crystal's structure or ground state is in some doubt; see the notes after the results.", "values": {"band_gap_eV": 0.2, "gap_type": "indirect, but nearly direct", "valence_top_at": "zone-boundary point k = (0, 0, 0.5)", "conduction_bottom_at": "Γ", "least_direct_gap_eV": 0.22, "least_direct_gap_at": "Γ", "sizes_of_the_largest_moments_within_atomic_spheres_μB": {"N": 0.16}}, "structure": {"origin_choice": 2, "cell": {"a": 4.27, "b": 4.688, "c": 6.892}, "sites": [["Ba", "2a", 0.25, 0.25, 0.2094], ["N", "4e", 0.25, 0.1251, 0.6341], ["F", "2b", 0.25, 0.75, 0.0248]], "relaxed_in": "r²SCAN", "starting_structure": "a calculated one from the Alexandria database"}, "ground_state": {"method": "r²SCAN", "program": "dft", "energy_above_hull_meV_per_atom": 68, "band_gap_eV": 0.0, "magnetic_order": "ferromagnetic", "kind_of_order_is_decided_in_this_method": false}, "notes_on_the_results": {"notes": ["Both edges belong to the majority spin.", "The remaining notes are on the crystal's structure and ground state.", "The magnetic order is undecided, since the lowest states are too close to rank with confidence.", "The ground state's bands, in r²SCAN, touch or overlap only slightly, and that functional can close a real gap."]}, "run_times": {"this_property": ["HSE06 single point with band energies, 4 runs (8 atoms, 96 k-points, spin-polarised): from 29 s (bands at 4 k-points) to 35 s (bands at 5 k-points) on 16 vCPUs (AMD EPYC), summing to 2.2 min."]}}